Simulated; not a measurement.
{"reaction": "[Al(C₁₀H₁₃N₂O₈)(H₂O)] ⇌ [Al(C₁₀H₁₂N₂O₈)]⁻ + H₂O + H⁺", "what": "Loss of a proton from Al(III) with 1 × ethylenediaminetetraacetate, at a net charge of 0", "ligand": {"name": "ethylenediaminetetraacetate", "as_a_neutral_molecule": "C₁₀H₁₆N₂O₈", "SMILES_without_its_movable_protons,_and_with_its_donors_numbered": "[O-:3]C(=[O:7])C[N:1](CC([O-:4])=[O:8])CC[N:2](CC([O-:5])=[O:9])CC([O-:6])=[O:10]"}, "about": "An equilibrium in water at 25 °C and infinite dilution, of the sort that decides what wet etches, cleans and polishes dissolve and keep in solution. A complex here has one central atom, and is given in its lowest form found, with whatever number of bound waters that has. Ions and ligands are crossed to fill series, so many of these species would really precipitate, polymerise or react further, or form too slowly to be seen, and none of that is considered.", "series": ["Loss of a proton from M(III) with 1 × ethylenediaminetetraacetate, at a net charge of 0", "Loss of a proton from Al(III) with 1 × L, at a net charge of 0", "Loss of a proton from Al(III) with n × ethylenediaminetetraacetate, at a net charge of +4 − 4n", "Loss of a proton from Al(III) with 1 × ethylenediaminetetraacetate, at a net charge of q"], "method": {"solvent": "There are two models of the water, both inside a continuum. The fuller one gives each solute 12 explicit outer waters, beyond any that are bound to its centre. The other has no outer waters. The continuum has no hydrogen bonds, and hydrates small or highly charged ions too weakly, so without outer waters a reaction that neutralises charge is often too favourable by many powers of ten.", "structures": "The learned potential OrbMol-v2, with a cheap continuum and corrections from DFT, searched the number of bound waters, the donors, the protons' places, the shape and the conformation. The lowest forms were then relaxed in B3LYP-D4 by PySCF, in C-PCM water with SMD's radii, with def2-SVP on H to F, def2-TZVP on heavier atoms (less the main groups' f functions), and diffuse functions on N, chalcogens and halogens. They were ranked by their free energy in ωB97M-V, the main method, less 8 kJ/mol for each bound water, which is our estimate of its gain from outer waters. The lowest was given outer waters, as were any close second and any likely form with one or two more bound waters, which may last only among outer ones. The lowest of those was then taken, by that method and the potential's vibrations, or by DFT's own where those were in doubt. It's used in every method. The model with no outer waters uses the form from which that cluster was begun, which needn't be its own lowest. Except under its clusters, a species is described below as it is with no outer waters.", "outer_waters": "The learned potential searched about 250 arrangements of the outer waters on that form, and B3LYP-D4 relaxed the whole of the likeliest cluster in which the solute keeps its protons and ligands. Its vibrations are from one-sided differences of DFT's forces, less the potential's estimate of their anharmonic error. A solute X has the chemical potential of X(H₂O)₁₂, less that of (H₂O)₁₂ at a twelfth of the liquid's concentration. One minimum so stands for the liquid's many arrangements. Bound waters may come off as it relaxes, which leaves more than 12 outer ones, and those further ones are subtracted at water's own chemical potential. The solute's conformation isn't searched again among the waters, so it may keep an inner hydrogen bond that they would really open. A free ligand, or an ion with only water's ligands, usually has the mean of two or three independent searches. Any CCSD(T) value with outer waters is ωB97M-V's, plus what CCSD(T) changes in the reaction without them, in which each proton is for this counted as H₃O⁺ less H₂O. There is none if a species has another form among the waters.", "free_energies": "All methods share the terms for nuclear motion: a rigid rotor with B3LYP-D4's unscaled harmonic vibrations, from differences of its forces, with Grimme's free-rotor entropy for modes under about 100 cm⁻¹. Small imaginary wavenumbers, which waters' nearly free turns often give, count as real. The terms include the spin's multiplicity and the symmetry number, which for a complex and its clusters is that of its donors on the nearest ideal polyhedron, halved if it's chiral and its ligand isn't. A linear complex has the whole molecule's, if that is larger. Other forms, conformers and orbital degeneracy aren't counted. Solutes are at 1 mol/L, and water is the pure liquid.", "energies": "Final energies are single points by PySCF, in the def2-TZVPD basis with density fitting, in SMD's continuum of water at 25 °C, with SMD18's radii for Br and I and at least 2 Å for each metal. Elements past Kr have def2's scalar-relativistic core potentials, and there is no other relativity, no spin–orbit coupling and no counterpoise correction. The second continuum is C-PCM, with 1.2 times the van der Waals radii (1.32 Å for H, and at least 2.4 Å for metals) and no surface tensions. The values in a vacuum are on the same structures. There most ions with two or more negative charges don't bind their last electrons, which only the basis holds in.", "water": "With outer waters, a water molecule's chemical potential is the step from (H₂O)₁₂ to (H₂O)₁₃, by the means of about 16 searches of each. Without them, it's that of one molecule in the continuum, at 55.34 mol/L.", "protons": "With outer waters, the proton's chemical potential is calculated, as the step from (H₂O)₁₂ to H⁺(H₂O)₁₂. Without them it isn't calculated: its hydration free energy is −1112.5 kJ/mol, which Tissandier and colleagues derived from measurements (as given by Kelly, Cramer and Truhlar, J. Phys. Chem. B 111, 408).", "properties": "Charges, spins and Wiberg's bond orders are of ωB97M-V's orbitals in SMD, in intrinsic atomic orbitals that are built on the free atoms' Hartree–Fock orbitals. The frontier levels are that calculation's too, where the lowest empty one is often a diffuse state, and the dipole is about the centre of mass.", "tests": "Of 464 species that were searched again with twice the starts, 13 came out over 14 kJ/mol lower with outer waters, which is 2.5 powers of ten in a constant, and 13 as much higher. The largest fall was 25 kJ/mol. Of 925 searches of outer waters on ions that had several, 1 ended over 25 kJ/mol above their middle one, or the lower of two. Such a stray is left out, but wouldn't be noticed in a complex with a ligand, which nearly always has only one. In 189 reactions with no outer waters, ωB97M-V/def2-QZVPPD was 2.9 kJ/mol from the main method on average (4.2% of their free energies' mean size). In 189 reactions with no outer waters, ωB97M-V by Psi4 was 0.9 kJ/mol from the main method on average (1.3% of their free energies' mean size).", "runs": "The runs below include those on rival forms, whose warnings needn't apply to the forms that are used."}, "results": [{"model": "with 12 outer waters", "equation": "[Al(C₁₀H₁₃N₂O₈)(H₂O)] ⇌ [Al(C₁₀H₁₂N₂O₈)]⁻ + H₂O + H⁺", "known_error": "Against 183 pKa values of complexes and oxoacids that were measured, or follow from measured constants, ωB97M-V's values with 12 outer waters were 1.6 powers of ten off on average (26% of their mean size), with a mean error of −0.3. The other methods' average misses were: PBE0-D3(BJ) 2.2, r²SCAN-D4 2.6, CCSD(T) 2.1 (on 81). Between like-charged cases that differ only in the ion or the ligand, the 1548 changes were off by 55% of their measured mean size, and 90% of the 1221 of a power of ten or more had the right sign. Within one oxidation state, the 563 changes were off by 80% of their measured mean size, and 85% of the 362 of a power of ten or more had the right sign. The check of ωB97M-V, whose marks were 2 powers of ten, 50% and 85%, was missed. For the 50 with this case's charges, the mean error was −1.0, with a standard deviation of 2.2. For the 3 with this ion, the mean error was −0.3. For the 13 with this ligand, the mean error was −0.3, with a standard deviation of 1.9.", "scatter": "Independent searches of one solute's outer waters scatter by about 6 kJ/mol, which here is a standard deviation of about 1.4 in the value.", "pKa": {"ωB97M-V": 1.2, "PBE0-D3(BJ)": 1.1, "r²SCAN-D4": 1.9}, "agreement": "The 3 methods agree in sign, and span 0.8, or 67% of ωB97M-V's value. They share the structures and the model of the water, whose errors aren't in that spread."}, {"model": "with no outer waters", "equation": "[Al(C₁₀H₁₃N₂O₈)(H₂O)] ⇌ [Al(C₁₀H₁₂N₂O₈)]⁻ + H₂O + H⁺", "known_error": "Against 184 pKa values of complexes and oxoacids that were measured, or follow from measured constants, ωB97M-V's values with no outer waters were 3.7 powers of ten off on average (61% of their mean size), with a mean error of −1.6. The other methods' average misses were: PBE0-D3(BJ) 3.7, r²SCAN-D4 3.6, LC-ωPBE-D3(BJ) 3.8, CCSD(T) 4.3 (on 98). Between like-charged cases that differ only in the ion or the ligand, the 1583 changes were off by 91% of their measured mean size, and 87% of the 1256 of a power of ten or more had the right sign. Within one oxidation state, the 564 changes were off by 118% of their measured mean size, and 85% of the 363 of a power of ten or more had the right sign. The check of ωB97M-V, whose marks were 2 powers of ten, 50% and 85%, was missed. For the 51 with this case's charges, the mean error was −1.4, with a standard deviation of 3.9. For the 3 with this ion, the mean error was −2.5. For the 13 with this ligand, the mean error was +0.3, with a standard deviation of 4.3.", "pKa": {"ωB97M-V": -5.2, "PBE0-D3(BJ)": -2.1, "r²SCAN-D4": -2.7, "LC-ωPBE-D3(BJ)": -3.1}, "agreement": "The 4 methods agree in sign, and span 3.1, or 60% of ωB97M-V's value. They share the structures and the model of the water, whose errors aren't in that spread.", "in_another_continuum": {"ωB97M-V in C-PCM": -6.7}}], "free_energy's_parts_kJ_per_mol": {"ωB97M-V energy in a vacuum": 1291.0, "ωB97M-V SMD solvation": -126.0, "the protons' cited hydration": -1112.5, "B3LYP-D4 nuclear motion, with spin and symmetry": -81.9, "total with no outer waters": -29.4, "ωB97M-V change to the model with outer waters": 36.1, "total with 12 outer waters": 6.7}, "species": [{"species": "[Al(C₁₀H₁₃N₂O₈)(H₂O)]", "spin": "singlet", "coordination_number": 6, "shape": "octahedral", "opposite_each_other": ["H₂O and amine N of C₁₀H₁₃N₂O₈", "amine N of C₁₀H₁₃N₂O₈ and carboxyl O of C₁₀H₁₃N₂O₈", "carboxyl O of C₁₀H₁₃N₂O₈ and carboxyl O of C₁₀H₁₃N₂O₈"], "bonds_to_the_centre": [{"donor": "carboxyl O of C₁₀H₁₃N₂O₈", "B3LYP-D4_lengths_Å": [1.853, 1.864, 1.871], "ωB97M-V_bond_orders": [0.43, 0.43, 0.43]}, {"donor": "amine N of C₁₀H₁₃N₂O₈", "B3LYP-D4_lengths_Å": [2.059, 2.198], "ωB97M-V_bond_orders": [0.31, 0.29]}, {"donor": "H₂O", "B3LYP-D4_lengths_Å": [1.891], "ωB97M-V_bond_orders": [0.39]}], "ωB97M-V_charges_e": {"Al": 1.38, "C₁₀H₁₃N₂O₈": -1.53, "H₂O": 0.14}, "the_ligands'_movable_protons_are_on": {"carboxyl O": 1}, "most_positive_proton": {"on": "O", "ωB97M-V_charge_e": 0.443, "B3LYP-D4_bond_length_Å": 0.972}, "ωB97M-V_levels_eV": {"highest filled": -10.256, "lowest empty": 0.706}, "ωB97M-V_dipole_D": 17.36, "ωB97M-V_SMD_solvation_energy_kJ_per_mol": -228.5, "B3LYP-D4_zero_point_energy_kJ_per_mol": 734.6, "symmetry_number": 0.5, "searched": {"relaxations by the learned potential": 396, "constitutions ranked by DFT": 32, "forms that DFT began to relax": 9}, "other_forms": [{"form": "[Al(C₁₀H₁₃N₂O₈)]", "spin": "singlet", "shape": "octahedral", "donors": {"carboxyl O of C₁₀H₁₃N₂O₈": 4, "amine N of C₁₀H₁₃N₂O₈": 2}, "the_ligands'_movable_protons_are_on": {"carboxyl O": 1}, "free_energy_above_it_with_no_outer_waters_kJ_per_mol": {"ωB97M-V": 0.4, "PBE0-D3(BJ)": 3.7, "r²SCAN-D4": 6.8, "LC-ωPBE-D3(BJ)": -2.3}}], "B3LYP-D4_harmonic_wavenumbers_cm⁻¹": "35 51 60 70 82 117 126 141 180 180 198 220 249 256 262 280 295 321 331 332 358 375 405 413 417 452 459 485 502 516 536 541 555 562 584 588 611 651 670 699 722 747 752 769 832 880 919 943 946 952 955 976 977 988 1003 1014 1046 1079 1092 1123 1128 1181 1197 1239 1268 1288 1294 1307 1330 1334 1338 1339 1349 1367 1377 1388 1392 1414 1422 1431 1434 1448 1462 1478 1484 1622 1683 1690 1698 1739 3066 3073 3075 3078 3079 3081 3084 3122 3134 3135 3140 3144 3150 3682 3772", "B3LYP-D4_atoms_Å": "Al 0.000 0.000 0.000; O -1.278 2.280 -2.454; C -1.588 3.073 -1.577; O -2.035 4.286 -1.854; C -1.474 2.872 -0.082; N -1.554 1.489 0.446; C -2.835 0.842 0.063; C -2.704 -0.673 0.046; O -1.491 -1.119 0.023; O -3.705 -1.389 0.021; C -1.461 1.637 1.944; C -1.035 0.360 2.645; N 0.231 -0.127 2.042; C 1.396 0.735 2.386; C 1.822 1.621 1.220; O 1.258 1.358 0.085; O 2.668 2.500 1.384; C 0.517 -1.557 2.296; C 1.288 -2.134 1.107; O 1.167 -1.462 0.005; O 1.935 -3.175 1.218; H -2.244 3.499 0.395; H -0.496 3.296 0.192; H -3.105 1.131 -0.962; H -3.658 1.149 0.725; H -2.429 1.978 2.339; H -0.731 2.430 2.150; H -1.788 -0.431 2.549; H -0.904 0.566 3.719; H 1.180 1.358 3.265; H 2.261 0.106 2.639; H 1.070 -1.710 3.233; H -0.432 -2.109 2.363; O 0.010 0.124 -1.887; H -2.019 4.439 -2.820; H -0.484 0.933 -2.219; H -0.348 -0.644 -2.363", "its_clusters_with_outer_waters": [{"hydrogen_bonds_given_to_the_outer_waters": 2, "hydrogen_bonds_taken_from_them": 6, "ωB97M-V_charge_on_them_e": -0.08, "B3LYP-D4_bonds_to_the_centre_Å": {"carboxyl O of C₁₀H₁₃N₂O₈": [1.858, 1.887, 1.889], "amine N of C₁₀H₁₃N₂O₈": [2.066, 2.165], "H₂O": [1.842]}, "ωB97M-V_chemical_potential_less_that_with_no_outer_waters_kJ_per_mol": -28.6}], "the_first_cluster's_B3LYP-D4_atoms_Å": "Al 0.000 0.000 0.000; O -2.029 1.664 -2.413; C -2.191 2.595 -1.627; O -2.646 3.762 -2.001; C -1.858 2.591 -0.149; N -1.647 1.295 0.546; C -2.859 0.441 0.466; C -2.512 -1.027 0.635; O -1.263 -1.318 0.481; O -3.398 -1.854 0.865; C -1.352 1.664 1.979; C -0.615 0.574 2.736; N 0.598 0.187 1.969; C 1.651 1.241 2.000; C 1.747 2.001 0.683; O 1.057 1.500 -0.295; O 2.457 2.999 0.585; C 1.142 -1.138 2.335; C 1.765 -1.781 1.102; O 1.368 -1.303 -0.027; O 2.561 -2.723 1.211; H -2.651 3.159 0.363; H -0.935 3.182 -0.061; H -3.305 0.527 -0.535; H -3.619 0.744 1.201; H -2.292 1.913 2.493; H -0.741 2.575 1.963; H -1.235 -0.320 2.874; H -0.344 0.949 3.734; H 1.475 1.950 2.821; H 2.633 0.780 2.174; H 1.871 -1.079 3.155; H 0.323 -1.796 2.656; O -0.343 -0.166 -1.802; H -2.667 3.842 -3.032; H -1.035 0.463 -2.152; H -0.447 -1.068 -2.237; O 1.787 -0.021 -4.419; H 0.869 -0.226 -4.704; H 2.023 -0.750 -3.805; O -0.367 -2.496 -2.990; H 0.621 -2.482 -2.967; H -0.627 -3.105 -2.255; O -0.886 -0.706 -5.093; H -0.900 -1.411 -4.414; H -1.463 -0.013 -4.737; O 1.666 -4.975 -0.237; H 0.751 -4.644 -0.400; H 2.079 -4.248 0.274; O -0.821 -3.848 -0.664; H -1.670 -4.284 -0.420; H -0.866 -2.992 -0.184; O 1.590 2.308 -2.960; H 1.361 2.067 -2.038; H 1.654 1.451 -3.449; O 3.095 -3.920 3.668; H 2.411 -4.599 3.766; H 2.887 -3.484 2.811; O 2.317 -2.071 -2.579; H 2.112 -1.850 -1.646; H 2.723 -2.971 -2.569; O -3.289 -4.567 0.329; H -3.367 -3.609 0.551; H -3.997 -4.735 -0.311; O 3.217 -4.663 -2.451; H 2.874 -5.187 -3.190; H 2.624 -4.875 -1.683; O -2.475 4.083 -4.527; H -1.481 4.043 -4.593; H -2.803 3.331 -5.045; O 0.204 4.106 -4.443; H 0.700 4.134 -5.274; H 0.671 3.432 -3.881"}, {"species": "[Al(C₁₀H₁₂N₂O₈)]⁻", "spin": "singlet", "coordination_number": 6, "shape": "distorted octahedral", "opposite_each_other": ["amine N of C₁₀H₁₂N₂O₈ and carboxyl O of C₁₀H₁₂N₂O₈", "amine N of C₁₀H₁₂N₂O₈ and carboxyl O of C₁₀H₁₂N₂O₈", "carboxyl O of C₁₀H₁₂N₂O₈ and carboxyl O of C₁₀H₁₂N₂O₈"], "bonds_to_the_centre": [{"donor": "carboxyl O of C₁₀H₁₂N₂O₈", "B3LYP-D4_lengths_Å": [1.865, 1.866, 1.888, 1.888], "ωB97M-V_bond_orders": [0.44, 0.44, 0.41, 0.41]}, {"donor": "amine N of C₁₀H₁₂N₂O₈", "B3LYP-D4_lengths_Å": [2.084, 2.084], "ωB97M-V_bond_orders": [0.29, 0.29]}], "ωB97M-V_charges_e": {"Al": 1.37, "C₁₀H₁₂N₂O₈": -2.37}, "ωB97M-V_levels_eV": {"highest filled": -10.008, "lowest empty": 0.819}, "ωB97M-V_dipole_D": 19.77, "ωB97M-V_SMD_solvation_energy_kJ_per_mol": -323.6, "B3LYP-D4_zero_point_energy_kJ_per_mol": 635.6, "symmetry_number": 1.0, "searched": {"relaxations by the learned potential": 1188, "constitutions ranked by DFT": 45, "forms that DFT began to relax": 8}, "other_forms": [{"form": "[Al(C₁₀H₁₂N₂O₈)(H₂O)]⁻", "spin": "singlet", "shape": "octahedral", "donors": {"carboxyl O of C₁₀H₁₂N₂O₈": 3, "amine N of C₁₀H₁₂N₂O₈": 2, "H₂O": 1}, "free_energy_above_it_with_no_outer_waters_kJ_per_mol": {"ωB97M-V": 25.8, "PBE0-D3(BJ)": 19.4, "r²SCAN-D4": 15.2, "LC-ωPBE-D3(BJ)": 26.6}}], "B3LYP-D4_harmonic_wavenumbers_cm⁻¹": "50 57 63 81 121 121 187 200 210 234 256 269 276 288 333 342 368 372 397 409 422 442 472 488 497 525 544 545 554 564 584 596 631 672 741 743 748 761 856 891 932 937 947 950 979 979 983 991 1008 1031 1058 1113 1122 1124 1185 1223 1251 1284 1286 1301 1316 1328 1331 1332 1339 1355 1359 1374 1393 1394 1402 1431 1434 1446 1448 1476 1482 1673 1679 1684 1698 3072 3076 3079 3080 3082 3083 3130 3136 3137 3142 3144 3144", "B3LYP-D4_atoms_Å": "Al 0.000 0.000 0.000; O -0.255 1.789 0.461; C -1.358 2.334 0.043; O -1.757 3.443 0.398; C -2.185 1.483 -0.933; N -1.306 0.471 -1.555; C -0.498 1.060 -2.656; C 0.994 0.850 -2.444; O 1.323 0.360 -1.298; O 1.799 1.158 -3.327; C -1.952 -0.804 -1.967; C -0.901 -1.915 -1.962; N -0.269 -1.972 -0.616; C -1.152 -2.635 0.380; C -1.822 -1.631 1.305; O -2.698 -1.996 2.093; O -1.389 -0.420 1.207; C 1.105 -2.513 -0.558; C 1.843 -1.872 0.628; O 1.350 -0.747 1.049; O 2.843 -2.409 1.106; H -2.676 2.127 -1.677; H -2.965 0.979 -0.346; H -0.792 0.638 -3.628; H -0.668 2.144 -2.712; H -2.405 -0.713 -2.965; H -2.759 -1.028 -1.256; H -0.117 -1.715 -2.704; H -1.365 -2.879 -2.220; H -0.562 -3.313 1.013; H -1.919 -3.245 -0.119; H 1.122 -3.608 -0.470; H 1.648 -2.232 -1.470", "its_clusters_with_outer_waters": [{"hydrogen_bonds_given_to_the_outer_waters": 0, "hydrogen_bonds_taken_from_them": 9, "ωB97M-V_charge_on_them_e": -0.44, "B3LYP-D4_bonds_to_the_centre_Å": {"carboxyl O of C₁₀H₁₂N₂O₈": [1.875, 1.877, 1.877, 1.879], "amine N of C₁₀H₁₂N₂O₈": [2.075, 2.082]}, "ωB97M-V_chemical_potential_less_that_with_no_outer_waters_kJ_per_mol": -8.5}], "the_first_cluster's_B3LYP-D4_atoms_Å": "Al 0.000 0.000 0.000; O -0.153 1.739 0.692; C -1.313 2.295 0.541; O -1.656 3.327 1.127; C -2.285 1.571 -0.394; N -1.526 0.639 -1.253; C -0.892 1.348 -2.397; C 0.607 1.098 -2.453; O 1.107 0.494 -1.433; O 1.272 1.481 -3.422; C -2.257 -0.581 -1.695; C -1.245 -1.691 -1.974; N -0.414 -1.896 -0.755; C -1.149 -2.648 0.297; C -1.571 -1.745 1.441; O -2.262 -2.190 2.370; O -1.159 -0.533 1.380; C 0.935 -2.459 -0.974; C 1.858 -1.966 0.144; O 1.482 -0.879 0.740; O 2.892 -2.578 0.428; H -2.869 2.299 -0.973; H -2.979 1.005 0.243; H -1.352 1.050 -3.349; H -1.034 2.433 -2.296; H -2.854 -0.375 -2.595; H -2.949 -0.875 -0.895; H -0.579 -1.417 -2.802; H -1.764 -2.619 -2.256; H -0.512 -3.440 0.718; H -2.038 -3.141 -0.121; H 0.933 -3.557 -1.009; H 1.342 -2.085 -1.924; O 3.540 -5.012 -0.769; H 3.569 -5.645 -0.037; H 3.293 -4.159 -0.346; O -3.420 2.310 3.300; H -2.653 2.102 3.889; H -3.008 2.738 2.529; O -0.875 1.479 7.489; H -1.012 0.501 7.537; H -1.596 1.862 8.011; O 3.687 -2.540 3.175; H 3.511 -2.565 2.212; H 2.999 -1.922 3.501; O 0.058 2.650 -5.622; H -0.046 1.935 -6.268; H 0.474 2.218 -4.839; O -0.925 -1.093 4.629; H -1.121 -0.121 4.612; H -1.500 -1.489 3.942; O 1.027 2.075 3.276; H 0.651 2.061 2.371; H 1.345 1.152 3.409; O -4.400 -0.239 2.732; H -4.016 0.653 2.897; H -3.636 -0.845 2.687; O -4.025 4.669 0.460; H -3.207 4.172 0.679; H -4.733 4.167 0.891; O -1.149 -1.270 7.351; H -2.025 -1.586 7.616; H -1.138 -1.334 6.364; O 1.607 -0.652 3.540; H 0.732 -0.913 3.914; H 1.521 -0.775 2.572; O -1.237 1.611 4.761; H -1.083 1.702 5.731; H -0.406 1.886 4.299"}], "run_times": ["a search by a learned potential (OrbMol-v2, with a cheap continuum), with single points and forces by B3LYP-D4 in C-PCM water in PySCF, 3 runs (45 to 46 atoms): 1,362 to 3,212 s each on 16 vCPUs (AMD EPYC, Intel Xeon).", "relaxation of the likeliest forms by B3LYP-D4 in C-PCM water, in PySCF, 2 runs (36 to 40 atoms): 1,171 to 1,763 s each on 16 vCPUs (AMD EPYC).", "a search by a learned potential (OrbMol-v2, with a cheap continuum), with single points by B3LYP-D4 in C-PCM water in PySCF (3 atoms): 18 s on 8 vCPUs (AMD EPYC).", "relaxation of the likeliest forms by B3LYP-D4 in C-PCM water, in PySCF (3 atoms): 17 s on 4 vCPUs (AMD EPYC).", "vibrations by B3LYP-D4 in C-PCM water, in PySCF (3 atoms): 5 s on 4 vCPUs (AMD EPYC).", "def2-TZVPD single points in PySCF, in four functionals in SMD water, and in ωB97M-V also in C-PCM and a vacuum (3 atoms): 11 s on 4 vCPUs (AMD EPYC).", "def2-TZVPD single points in PySCF, in four functionals in SMD water, and in ωB97M-V also in C-PCM and a vacuum, 8 runs (33 to 37 atoms): 809 to 1,237 s each on 16 vCPUs (AMD EPYC, Intel Xeon).", "vibrations by B3LYP-D4 in C-PCM water, in PySCF, 4 runs (33 to 37 atoms): 1,446 to 2,841 s each on 32 vCPUs (AMD EPYC).", "a search for forms with more bound waters by a learned potential (OrbMol-v2, with a cheap continuum), with single points by B3LYP-D4 in C-PCM water in PySCF, 2 runs (36 to 37 atoms): 107 to 230 s each on 16 vCPUs (AMD EPYC).", "a search of outer waters by a learned potential (OrbMol-v2, with a cheap continuum), 2 runs (69 to 73 atoms): 1,188 to 2,729 s each on 32 vCPUs (AMD EPYC, Intel Xeon).", "relaxation with outer waters by B3LYP-D4 in C-PCM water, in PySCF, 2 runs (69 to 73 atoms): 1,277 to 1,866 s each on 32 vCPUs (AMD EPYC).", "vibrations with outer waters by B3LYP-D4 in C-PCM water, in PySCF, 11 runs (69 to 73 atoms): 3,035 to 5,787 s each on 32 vCPUs (AMD EPYC, Intel Xeon).", "def2-TZVPD single points in PySCF, in three functionals in SMD water, 2 runs (69 to 73 atoms): 1,229 to 2,049 s each on 60 vCPUs (Intel Xeon).", "a search by a learned potential (OrbMol-v2, with a cheap continuum), with single points by B3LYP-D4 in C-PCM water in PySCF (45 atoms): 1,192 s on 16 vCPUs (AMD EPYC)."]}